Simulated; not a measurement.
{"formula": "ScBi", "space_group": "Fm-3m", "property": "phonon-limited electrical resistivity", "method": {"name": "Harmonic phonons and their coupling to the electrons by linear response in PBEsol, with spin–orbit coupling, and then the Boltzmann equation, whose result our own script scales to the converged plasma energy", "program": "dft", "known_error": "In our tests on 16 heavy metals it gave 0.6 to 1.3 times the measured resistivities, and typically 0.85 times."}, "notes": ["The mesh of phonons stands for a supercell 13 Å wide. The electrons' smearing of 0.4 eV, with which the phonons were calculated, can hide a weak charge-density wave. For the sums over the Fermi surface, the phonons and their coupling were interpolated onto a much denser mesh.", "The wire is a square one along an edge of the cubic cell, whose walls scatter every electron diffusely. Wires in other directions may differ: in our two tests on cubic metals, they gave up to 7% more in NiAl, and about twice as much in ReO₃.", "In our tests on 19 superconductors, which were without spin–orbit coupling, λ in PBEsol missed the value inferred from experiment by a factor of 1.4 on average.", "It's in PBEsol since the DFT code's linear response in r²SCAN doesn't take spin–orbit coupling.", "The remaining notes are on the crystal's structure and ground state.", "A real form can lie above another if it is made at high pressure or temperature. DFT can also misrank two forms, as r²SCAN puts rutile above anatase, and hcp Co above bcc."], "caution": "Some of these results are doubtful; see the notes after them.", "structure": {"cell": {"a": 5.983}, "sites": [["Sc", "4a", 0, 0, 0], ["Bi", "4b", 0.5, 0.5, 0.5]], "relaxed_in": "r²SCAN+rVV10", "starting_structure": "a calculated one from the Materials Project"}, "values": {"resistivity_300K_microohm_cm": 22, "resistivity_rise_300K_percent_per_K": 0.36, "resistivity_77K_microohm_cm": 3.6, "resistivity_of_8nm_wire_along_best_of_three_axes_300K_microohm_cm": 55, "current_weighted_mean_free_path_300K_nm": 17, "drude_lifetime_300K_fs": 28, "electronic_thermal_conductivity_by_wiedemann_franz_300K_W_per_m_K": 33, "plasma_energy_eV": 2.8, "root_mean_square_fermi_speed_1e6_m_per_s": 0.59, "states_of_both_spins_at_fermi_level_per_eV_per_atom": 0.23, "electron_phonon_coupling_lambda": 0.14, "transport_electron_phonon_coupling": 0.15, "phonon_energy_below_which_half_of_the_transport_coupling_lies_meV": 22, "phonon_energy_below_which_half_of_the_resistivity_at_77K_lies_meV": 8.6}, "ground_state": {"method": "r²SCAN+rVV10", "program": "dft", "energy_above_hull_meV_per_atom": 6, "magnetic_order": "none"}, "notes_on_the_results": {"notes": ["The values aren't for the structure given, but for the one to which it relaxes again in PBEsol without dispersion forces or spin–orbit coupling, where its volume is 2.2% smaller.", "In μΩ cm, the resistivity is 1207 times the transport coupling, λ_tr, over the square of the plasma energy in eV, times 0.96 for how fully 300 K excites the phonons, and times 0.99 for the rest: the current favours the states that scatter least, and the bands change within kT of the Fermi level. The rise with temperature and the value at 77 K are by Ziman's formula, which at 77 K lay 10 to 80% above the full Boltzmann equation in our tests.", "The mean free path isn't scaled to the converged plasma energy, and its convergence with the mesh for the Fermi surface wasn't checked. With an eighth of the points on the mesh for the Fermi surface, the resistivity comes out within 1%, and the wire's differs by 24%. The full mesh's density of states is within 3% of the converged one. The phonons' own mesh wasn't refined. The phonons were calculated directly at none of the wavevectors that would double the primitive cell, so an instability there could be missed.", "The remaining notes are on the crystal's structure and ground state.", "The crystal lies 6 meV per atom above another structure of this formula, one from our own calculations in space group P6_3/mmc.", "Spin–orbit coupling takes the ground state's density of states at the Fermi level from 0.16 to 0.19 per eV per atom."]}, "run_times": {"this_property": ["PBEsol single point (2 atoms, 6×6×6 k-mesh): 5 s on 4 vCPUs (AMD EPYC).", "PBEsol relaxation, 2 runs (2 atoms, 4 steps): 7 s (12×12×12 k-mesh) and 10 s (16×16×16 k-mesh) on 4 vCPUs (AMD EPYC).", "PBEsol+SOC DFPT electron–phonon coupling with its ground state, Boltzmann resistivity and Eliashberg equations (2 atoms, 9×9×9 k-mesh, 3×3×3 q-mesh, 24×24×24 fine k- and q-mesh): 6.5 min on 16 vCPUs (AMD EPYC).", "Together these used 1.8 vCPU-hours."]}}